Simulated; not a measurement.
{"property": "hyperfine couplings of a paramagnetic defect, as ESR and ENDOR would see them", "host": "monoclinic ZrO₂", "formula": "ZrO2", "defect": "Ga on a site of Zr next to La on a site of Zr", "symbol": "Ga_Zr–La_Zr", "charge": -1, "spin_S": "1/2", "method": "Every coupling is calculated by DFT, and not measured, in the plane-wave PAW program VASP 6.6.1 (a patched build), with the tensors as in Szász, Hornos, Marsman and Gali (Phys. Rev. B 88, 075202). Each is under its method's name: the screened hybrid HSE06; DD-PBE0, an unscreened hybrid with a share of 1/ε∞ = 0.206 of exact exchange (with ε∞ from r²SCAN in our DFT code); the meta-GGA r²SCAN; or the GGA PBEsol. With less exact exchange a trapped carrier tends to spread further. The cell has 144 sites, on r²SCAN's lattice from our DFT code, with the Γ point alone, a cutoff of 405 eV and the PAW files Ga_d_GW, La_GW, O and Zr_sv_GW. The starting structure and the spin came from an earlier search over sites, shapes and spins, in r²SCAN and HSE06 in our DFT code. HSE06 relaxed it at that spin, aiming at forces under 0.05 eV/Å. Each method was then made self-consistent at that one structure and spin, from HSE06's orbitals. The contact term includes VASP's perturbative term for the core's polarisation at O, which VASP finds with a GGA's potential in every method. It leaves out the frozen core's polarisation at Ga, La and Zr. No quadrupole coupling is given for La, as the field gradient there depends too much on the PAW file or on spin–orbit coupling. The calculation is scalar-relativistic, with no spin–orbit coupling, and so has no g shift and no orbital term. It has no vibrations either. Nuclear spins, moments and abundances are from EasySpin's table, after Stone (IAEA INDC(NDS)-0658 and 0650).", "lab_check": "For nuclei other than transition-metal guests' own, the method passed its check against 73 measured couplings of 45 centres: HSE06's median error in a coupling's size was 7%, with 65 within 30%. DD-PBE0's was 7%, r²SCAN's 10% and PBEsol's 19%. HSE06's median error in 16 measured quadrupole couplings' sizes was 8%, and 58 of 71 centres had the point group of their source's model. Signs weren't checked, and many of the measured values were read from abstracts or from others' tables. Another 8 measured centres have no finished calculation.", "known_error": "In tests in HSE06 on a few centres, the largest coupling of the atom with the most spin changed by up to 7% in a cell twice as large (5 centres, in SiC, AlN, Si₃N₄ and HfO₂), by up to 3% with a higher cutoff and finer grids (9 centres), and by under 1% when relaxed further (10). In the first two of those tests, weaker couplings changed by up to 11% and 6%. All of those were at the Γ point. For five more centres in smaller cells of InGaZnO₄, In₂O₃ and ZnO, three of them at a mean-value point, the higher cutoff and finer grids changed none by over 4%. In narrower gaps the spin reaches further, and the errors are larger: for Se⁺ in Si, in PBEsol, 512 sites on a mesh changed the nearest Si's coupling by about 20%, and a weaker one by over a factor of two. Each PAW file was tested on a few small radicals or free ions, against all-electron X2C in PySCF in the same functional, with the coupling's operator by our own code. Each isotope below has VASP's error in a for the worst test with s-like spin, and for the worst with pure p or d spin, whose a comes from polarisation alone, where there was such a test. Those errors are percentages of the all-electron HSE06 value, and a positive one lies on the side away from zero. With p or d spin, much of r²SCAN's and PBEsol's difference from HSE06 in a is this error in the core's treatment, so b and the atoms' spins compare the functionals more fairly. The field gradients weren't tested in that way. Quadrupole couplings of B, Zn, Ga, Ge and In may be somewhat off. Searching 61 defects again, with three times the random moves, found a lower state at 7 of their 183 stable charges (4%).", "definitions": "Couplings are for H = S·A·I, with the state's whole spin S, and include the sign of the isotope's magnetic moment. The isotropic part a is the contact term. The axial part b is half of the dipolar principal value of largest size, so an axial tensor has a + 2b along its axis and a − b across it. At g = 2, 28.0 MHz splits a line by 1 mT. Vzz is the electric field gradient's principal value of largest size, and η is |Vxx − Vyy|/|Vzz|. In the methods other than HSE06, b and Vzz are from the principal values whose axes lie nearest to HSE06's. An atom's spin is the net spin, in electrons, of all the space that is nearer to it than to any other atom, so a vacancy's is shared among its neighbours. The parts by angular momentum are those within its PAW sphere, which misses much of a diffuse orbital and can take in some of a neighbour's. Places are in Å from the defect's middle. They and the axes are in the Cartesian frame of the primitive cell below. A small v is a vacancy.", "notes": ["In the search this charge was never the lowest, at any Fermi level in the gap, so it would be seen only out of equilibrium, as after light or irradiation.", "A small a of Zr is rough, and wasn't used in finding the point group. The couplings were calculated with VASP's fine grid doubled. "], "structure_in_HSE06": {"in_words": "One Ga lies 0.33 Å from a 7-fold site of Zr, with 6 O at 1.91 to 2.26 Å. One La lies 0.32 Å from a 7-fold site of Zr, with 7 O at 2.24 to 2.52 Å. Those two atoms are 3.79 Å apart.", "atoms_as_element_x_y_z_spin": ["Ga 1.31 1.34 -0.27 0.00", "La -1.31 -1.34 0.27 0.01", "O -0.40 2.18 -0.38 0.00", "O 0.82 -0.20 0.78 0.47", "O 2.42 2.64 -1.30 0.00", "O 0.52 0.36 -1.88 0.00", "O 2.06 2.45 1.28 0.00", "O -0.31 -3.21 -0.43 0.00", "O 2.95 -0.01 -1.06 0.00", "O -2.37 0.11 -1.19 0.00", "O -0.67 -2.20 2.37 0.00", "O -2.74 0.15 1.61 0.00", "O -2.70 -2.61 -1.38 0.00", "O -3.13 -2.67 1.40 0.00", "O 2.69 -0.16 1.79 0.50"]}, "spin_on_all_atoms_by_element": {"HSE06": {"Ga": -0.01, "La": 0.01, "O": 1.02, "Zr": -0.03}, "DD-PBE0": {"Ga": 0.0, "La": 0.01, "O": 1.02, "Zr": -0.03}, "r²SCAN": {"Ga": 0.0, "La": 0.01, "O": 1.01, "Zr": -0.03}, "PBEsol": {"Ga": 0.0, "La": 0.02, "O": 1.0, "Zr": -0.02}}, "isotopes": {"¹³⁹La": {"I": "7/2", "γ/2π_MHz/T": 6.061, "Q_barn": 0.2, "natural_abundance_percent": 99.91, "tests_on_radicals": {"with pure d spin": "none", "with s-like spin": {"all_electron_a_in_HSE06_MHz": 2920, "VASP's_error_percent": {"HSE06": -8, "r²SCAN": -11, "PBEsol": -17}}, "VASP's_error_in_b_in_HSE06_percent": -2}}, "⁶⁹Ga": {"I": "3/2", "γ/2π_MHz/T": 10.248, "Q_barn": 0.171, "natural_abundance_percent": 60.108, "tests_on_radicals": {"with s-like spin": {"all_electron_a_in_HSE06_MHz": 1783, "VASP's_error_percent": {"HSE06": -1, "r²SCAN": -3, "PBEsol": 0}}, "with pure p spin": {"all_electron_a_in_HSE06_MHz": -310, "VASP's_error_percent": {"HSE06": 22, "r²SCAN": 31, "PBEsol": 5}}, "VASP's_error_in_b_in_HSE06_percent": -2}}, "¹⁷O": {"I": "5/2", "γ/2π_MHz/T": -5.774, "Q_barn": -0.0256, "natural_abundance_percent": 0.038, "tests_on_radicals": {"with s-like spin": {"all_electron_a_in_HSE06_MHz": -275, "VASP's_error_percent": {"HSE06": 3, "r²SCAN": 15, "PBEsol": 6}}, "with pure p spin": {"all_electron_a_in_HSE06_MHz": -58.8, "VASP's_error_percent": {"HSE06": 5, "r²SCAN": 69, "PBEsol": 19}}, "VASP's_error_in_b_in_HSE06_percent": 2}}, "⁹¹Zr": {"I": "5/2", "γ/2π_MHz/T": -3.975, "Q_barn": -0.176, "natural_abundance_percent": 11.22, "tests_on_radicals": {"with pure d spin": {"all_electron_a_in_HSE06_MHz": 241, "VASP's_error_percent": {"HSE06": 16, "r²SCAN": 58}}, "with s-like spin": {"all_electron_a_in_HSE06_MHz": -255, "VASP's_error_percent": {"HSE06": -12, "r²SCAN": -9, "PBEsol": -10}}, "VASP's_error_in_b_in_HSE06_percent": 0}}}, "about_the_shells": "No symmetry was imposed on the runs. The approximate point group has those of the crystal's operations that keep the nearby atoms within 0.07 Å (0.2 Å in a flexible network, if its bonds match), and the main spins and their couplings within 15%, in HSE06 or on a mesh if one was run. Spins and tensors are averaged over it, since the supercell and its k-point often have less symmetry than the defect. Where they split like nuclei by more than that, the group found is too low. A shell is the nuclei of one element that lie about as far from the defect's middle and whose principal values match within about 5% of the largest, by symmetry or by chance. Its values are their mean, and its place, neighbours and axis are those of one of them. Only the defect's own atoms, those with the most spin and the most strongly coupled are given, and none that lies nearly as close to the defect's image in the next cell. The values are for one frozen structure, whose spin can be gathered on fewer atoms than ESR finds. A real centre that hops or tunnels between like distortions shows their average, and one on another of the host's sites may differ.", "approximate_point_group": "C1", "shells": [{"nucleus": "¹³⁹La", "count": 1, "role": "the defect's own", "place_Å": "-1.31 -1.34 0.27", "from_the_nearest_atom_with_the_most_spin_Å": 4.44, "neighbours": "7 O at 2.24 to 2.52 Å", "spin_on_each_atom": {"HSE06": 0.014, "DD-PBE0": 0.014, "r²SCAN": 0.015, "PBEsol": 0.018}, "spin_in_its_sphere_in_HSE06": {"s": 0.002, "p": 0.008, "d": 0.002, "f": 0.002}, "isotropic_a_MHz": {"HSE06": 86.1, "DD-PBE0": 86.4, "r²SCAN": 99.7, "PBEsol": 82.1}, "axial_b_MHz": {"HSE06": 21.0, "DD-PBE0": 21.4, "r²SCAN": 22.7, "PBEsol": 24.4}, "principal_values_in_HSE06_MHz": [128, 65.3, 64.8], "axis_of_b_in_HSE06": "0.81 0.55 0.22"}, {"nucleus": "⁶⁹Ga", "count": 1, "role": "the defect's own", "place_Å": "1.31 1.34 -0.27", "from_the_nearest_atom_with_the_most_spin_Å": 2.89, "neighbours": "5 O at 1.91 to 2.05 Å", "spin_on_each_atom": {"HSE06": -0.005, "DD-PBE0": -0.004, "r²SCAN": -0.004, "PBEsol": -0.003}, "spin_in_its_sphere_in_HSE06": {"s": -0.002, "p": -0.004}, "isotropic_a_MHz": {"HSE06": -39.9, "DD-PBE0": -38.1, "r²SCAN": -40.7, "PBEsol": -36.2}, "axial_b_MHz": {"HSE06": 0.47, "DD-PBE0": 0.46, "r²SCAN": 0.58, "PBEsol": 0.49}, "principal_values_in_HSE06_MHz": [-40.6, -40.1, -39.0], "axis_of_b_in_HSE06": "0.90 -0.12 0.42", "quadrupole_coupling_eQVzz/h_MHz": {"HSE06": -11.7, "DD-PBE0": -11.7, "r²SCAN": -11.7, "PBEsol": -11.5}, "η_in_HSE06": 0.49}, {"nucleus": "¹⁷O", "count": 1, "role": "the one with the most spin in HSE06", "place_Å": "2.69 -0.16 1.79", "neighbours": "1 O at 2.12 Å and 3 Zr at 2.14 to 2.18 Å", "spin_on_each_atom": {"HSE06": 0.503, "DD-PBE0": 0.497, "r²SCAN": 0.484, "PBEsol": 0.454}, "spin_in_its_sphere_in_HSE06": {"s": 0.012, "p": 0.433}, "isotropic_a_MHz": {"HSE06": -73.0, "DD-PBE0": -68.0, "r²SCAN": -95.0, "PBEsol": -49.8}, "core's_part_of_a_in_HSE06_MHz": 70.9, "axial_b_MHz": {"HSE06": -82.3, "DD-PBE0": -81.3, "r²SCAN": -79.3, "PBEsol": -71.9}, "principal_values_in_HSE06_MHz": [-238, 9.46, 9.09], "axis_of_b_in_HSE06": "0.80 -0.18 0.57", "quadrupole_coupling_eQVzz/h_MHz": {"HSE06": -7.16, "DD-PBE0": -7.05, "r²SCAN": -6.71, "PBEsol": -6.02}, "η_in_HSE06": 0.19}, {"nucleus": "¹⁷O", "count": 1, "place_Å": "0.82 -0.20 0.78", "from_the_nearest_atom_with_the_most_spin_Å": 2.12, "neighbours": "1 Ga at 1.93 Å, 1 O at 2.12 Å, 1 Zr at 2.13 Å and 1 La at 2.48 Å", "spin_on_each_atom": {"HSE06": 0.469, "DD-PBE0": 0.465, "r²SCAN": 0.455, "PBEsol": 0.43}, "spin_in_its_sphere_in_HSE06": {"s": 0.011, "p": 0.402}, "isotropic_a_MHz": {"HSE06": -68.1, "DD-PBE0": -63.3, "r²SCAN": -87.2, "PBEsol": -46.0}, "core's_part_of_a_in_HSE06_MHz": 65.7, "axial_b_MHz": {"HSE06": -76.0, "DD-PBE0": -75.2, "r²SCAN": -73.6, "PBEsol": -67.0}, "principal_values_in_HSE06_MHz": [-220, 8.26, 7.49], "axis_of_b_in_HSE06": "0.92 0.04 0.39", "quadrupole_coupling_eQVzz/h_MHz": {"HSE06": 6.83, "DD-PBE0": 6.75, "r²SCAN": 6.41, "PBEsol": 6.13}, "η_in_HSE06": 0.94}, {"nucleus": "⁹¹Zr", "count": 1, "place_Å": "0.99 -1.09 2.71", "from_the_nearest_atom_with_the_most_spin_Å": 2.14, "neighbours": "7 O at 2.03 to 2.37 Å", "spin_on_each_atom": {"HSE06": -0.019, "DD-PBE0": -0.018, "r²SCAN": -0.017, "PBEsol": -0.013}, "spin_in_its_sphere_in_HSE06": {"s": -0.003, "p": -0.001, "d": -0.015}, "isotropic_a_MHz": {"HSE06": 14.3, "DD-PBE0": 13.2, "r²SCAN": 12.3, "PBEsol": 9.95}, "axial_b_MHz": {"HSE06": -0.68, "DD-PBE0": -0.65, "r²SCAN": -0.63, "PBEsol": -0.59}, "principal_values_in_HSE06_MHz": [15.5, 14.5, 13.0], "axis_of_b_in_HSE06": "0.09 0.54 0.84", "quadrupole_coupling_eQVzz/h_MHz": {"HSE06": -40.3, "DD-PBE0": -40.2, "r²SCAN": -39.8, "PBEsol": -40.0}, "η_in_HSE06": 0.33}, {"nucleus": "¹⁷O", "count": 1, "place_Å": "4.88 0.39 3.28", "from_the_nearest_atom_with_the_most_spin_Å": 2.71, "neighbours": "3 Zr at 2.06 to 2.14 Å", "spin_on_each_atom": {"HSE06": 0.018, "DD-PBE0": 0.019, "r²SCAN": 0.023, "PBEsol": 0.029}, "spin_in_its_sphere_in_HSE06": {"s": 0.001, "p": 0.016}, "isotropic_a_MHz": {"HSE06": -4.74, "DD-PBE0": -4.59, "r²SCAN": -6.07, "PBEsol": -3.81}, "core's_part_of_a_in_HSE06_MHz": 2.63, "axial_b_MHz": {"HSE06": -3.35, "DD-PBE0": -3.49, "r²SCAN": -4.13, "PBEsol": -4.71}, "principal_values_in_HSE06_MHz": [-11.4, -1.45, -1.32], "axis_of_b_in_HSE06": "0.75 0.45 0.48", "quadrupole_coupling_eQVzz/h_MHz": {"HSE06": -0.58, "DD-PBE0": -0.54, "r²SCAN": -0.41, "PBEsol": -0.35}, "η_in_HSE06": 0.54}, {"nucleus": "⁹¹Zr", "count": 1, "place_Å": "3.56 -1.52 0.32", "from_the_nearest_atom_with_the_most_spin_Å": 2.18, "neighbours": "7 O at 2.07 to 2.22 Å", "spin_on_each_atom": {"HSE06": -0.006, "DD-PBE0": -0.006, "r²SCAN": -0.006, "PBEsol": -0.005}, "spin_in_its_sphere_in_HSE06": {"s": -0.001, "d": -0.004}, "isotropic_a_MHz": {"HSE06": 6.02, "DD-PBE0": 5.72, "r²SCAN": 5.79, "PBEsol": 5.31}, "axial_b_MHz": {"HSE06": 0.29, "DD-PBE0": 0.27, "r²SCAN": 0.31, "PBEsol": 0.24}, "principal_values_in_HSE06_MHz": [6.61, 5.9, 5.55], "axis_of_b_in_HSE06": "-0.29 0.81 0.50", "quadrupole_coupling_eQVzz/h_MHz": {"HSE06": -19.9, "DD-PBE0": -19.9, "r²SCAN": -20.0, "PBEsol": -19.6}, "η_in_HSE06": 0.7}, {"nucleus": "⁹¹Zr", "count": 1, "place_Å": "3.18 1.55 2.98", "from_the_nearest_atom_with_the_most_spin_Å": 2.14, "neighbours": "7 O at 2.02 to 2.34 Å", "spin_on_each_atom": {"HSE06": -0.002, "DD-PBE0": -0.001, "r²SCAN": -0.002, "PBEsol": 0.0}, "spin_in_its_sphere_in_HSE06": {"s": -0.001, "d": -0.002}, "isotropic_a_MHz": {"HSE06": 3.37, "DD-PBE0": 3.4, "r²SCAN": 4.25, "PBEsol": 4.04}, "axial_b_MHz": {"HSE06": -1.12, "DD-PBE0": -1.13, "r²SCAN": -1.1, "PBEsol": -1.12}, "principal_values_in_HSE06_MHz": [4.73, 4.26, 1.12], "axis_of_b_in_HSE06": "-0.12 0.86 0.49", "quadrupole_coupling_eQVzz/h_MHz": {"HSE06": -28.2, "DD-PBE0": -28.2, "r²SCAN": -27.9, "PBEsol": -28.0}, "η_in_HSE06": 0.25}], "agreement_between_methods": {"about": "Each is against HSE06. The overlap is 1 − Σ|s − s′|/Σ(|s| + |s′|) over all atoms, and is 1 where their spins are the same. The counts and the mean are over the shells above that have a principal value of 5 MHz or more in HSE06, and the mean is of the changes' sizes, in the principal value whose axis lies nearest to that of HSE06's largest. DD-PBE0 has nearly HSE06's share of exact exchange in this host, so their agreement is little test.", "DD-PBE0": {"overlap_of_the_atoms'_spins": 0.99, "shells_with_the_same_sign_of_a": "7 of 7", "same_strongest_shell": true, "mean_change_in_the_largest_principal_value_percent": 4}, "r²SCAN": {"overlap_of_the_atoms'_spins": 0.97, "shells_with_the_same_sign_of_a": "7 of 7", "same_strongest_shell": true, "mean_change_in_the_largest_principal_value_percent": 10}, "PBEsol": {"overlap_of_the_atoms'_spins": 0.92, "shells_with_the_same_sign_of_a": "7 of 7", "same_strongest_shell": true, "mean_change_in_the_largest_principal_value_percent": 15}}, "host_crystal": {"space_group": "P2_1/c", "primitive_cell_Å": ["5.1534 0.0000 -0.0098", "0.0000 5.2249 0.0000", "-0.8617 0.0000 5.2606"], "supercell_matrix": [[-1, -2, -1], [1, -2, 1], [-2, 1, 1]], "nearest_image_Å": 12.5}, "run_times": ["a rough start in PBEsol or PBEsol+U, an HSE06 relaxation, and the couplings in HSE06 and then in the three other methods, in VASP (144 atoms): 12,620 s on 16 vCPUs (AMD EPYC)."]}